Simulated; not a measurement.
{"formula": "La3PSe2", "space_group": "Immm", "property": "orbital make-up of the electronic states", "method": {"name": "r²SCAN+rVV10, with Löwdin's projections of the states", "program": "our DFT code", "known_error": "In our tests on 61 crystals, our DFT code and VASP agreed within 0.05 eV on a centre and 1 point on a share nine times in ten, but another choice of orbitals often changes a share by 10 to 60% of itself, and typically moves a centre by 0.1 eV, or by 0.3 for an early metal's d and 0.7 for a metal's p."}, "notes": ["Our DFT code projects the states on free atoms' orbitals, made orthogonal by Löwdin's method, and our own script averages over energy, so counts and shares are approximate.", "A shell's centre is the mean energy of the middle 80% of its filled states, over all its element's atoms, and its marks are the means around their 10% and 90% points. Its count includes its share of the bonds, so a formally empty shell has one too.", "Energies are from the Fermi level, and states are counted down to −12 eV, or −17 for La 5d, P 3p and Se 4p. A shell may have gaps between its marks, so its centre is a mean and needn't be a level. Weight in a distant band can pull a mark far out, and the centre too.", "Densities of states are of both spins, and are converged to about 5%, except beside narrow peaks and in dips. Those at the Fermi level are averaged over about 0.1 eV, so beside a steep edge they take in its tail.", "The rest of the states lies in shells that aren't named, such as most elements' outer s, or in no orbital, as between the atoms. Most metals' empty p shells aren't projected on, so their neighbours' counts and shares take in part of that weight.", "The d shell of La is wide enough to take in part of the neighbours' states, so its weight in the filled states and at the Fermi level can be too high.", "The f shell of La is empty in the free atom, so its count is mixed in from other states, and its weight in the filled states and at the Fermi level depends much on the projection.", "These states are calculated without spin–orbit coupling, which would split Se 4p."], "values": {"filled_shells": {"La 5d": {"electrons_per_atom": 2.0, "centre_eV": null, "lower_mark_eV": null, "upper_mark_eV": -0.4}, "La 4f": {"electrons_per_atom": 0.2, "centre_eV": -2.42, "lower_mark_eV": -4.6, "upper_mark_eV": -0.2}, "P 3p": {"electrons_per_atom": 3.8, "centre_eV": -2.76, "lower_mark_eV": -3.6, "upper_mark_eV": -2.4}, "Se 4p": {"electrons_per_atom": 4.5, "centre_eV": -4.29, "lower_mark_eV": -5.0, "upper_mark_eV": -3.5}}, "states_at_the_fermi_level_per_eV_per_atom": 0.43, "mean_states_per_eV_per_atom_in_ranges_from_the_fermi_level": {"−1.5 to 0 eV": 0.22, "−0.3 to 0 eV": 0.4, "0 to 0.3 eV": 0.51, "0 to 1.5 eV": 0.87}, "shares_at_the_fermi_level_percent": {"La 5d": 74, "La 4f": 15, "Se 4p": 4, "P 3p": 3, "the rest": 5}, "states_at_the_fermi_level_per_eV_per_atom_of_its_element": {"La 5d": 0.63, "La 4f": 0.12, "P 3p": 0.064, "Se 4p": 0.053}}, "structure": {"cell": {"a": 4.274, "b": 6.059, "c": 12.949}, "sites": [["La", "2a", 0, 0, 0], ["La", "4i", 0, 0, 0.3435], ["P", "2d", 0.5, 0, 0.5], ["Se", "4j", 0.5, 0, 0.1691]], "relaxed_in": "r²SCAN+rVV10", "starting_structure": "a calculated one from the Alexandria database"}, "ground_state": {"method": "r²SCAN+rVV10", "program": "our DFT code", "energy_above_hull_meV_per_atom": 2, "magnetic_order": "none"}, "notes_on_the_results": {"notes": ["Part of La 5d lies far down, among the s bands, which pull its lower mark down to −8.9 eV, and can pull its centre too, which comes out at −3.23 eV, so neither is given as a value.", "Within 1.5 eV of the Fermi level the density of states, per eV and atom and averaged over about 0.1 eV, is highest (2.63) at the upper end of that range. Unaveraged, it is under 0.002, as in a gap or a very light band, from about −2.08 to −1.48 eV."]}, "run_times": {"this_property": ["Our DFT code, r²SCAN+rVV10 single point with density of states (6 atoms, 9×9×9 k-mesh, 16×16×16 k-mesh for the density of states): 34 s on 16 vCPUs (AMD EPYC)."]}}